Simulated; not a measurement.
{"formula": "TlMnGaF6", "space_group": "P312", "property": "refractive index and optical absorption", "method": {"name": "r²SCAN+U by independent particles, moved to HSE06's gap, without excitons, local fields, phonons or spin–orbit coupling", "program": "dft", "known_error": "We have no test on magnets, and in our tests on 54 other crystals with direct gaps over 1.2 eV, it missed the refractive index measured below the gap by 3% on average."}, "notes": ["In a magnet one shift for all transitions is crude, and those within an ion's own shell, which colour many such crystals, are missing. If p, d or f levels of Tl form a band edge, spin–orbit coupling mixes them, which can brighten a weak or forbidden transition, though not one that parity forbids.", "Spin–orbit coupling, which is left out, narrows the band gap by an estimated 0.12 eV, and may move the onsets by as much.", "The onsets share the error of HSE06's gap. In our tests on 44 magnetic insulators of 3d metals, HSE06 missed the measured gap, mostly an edge of absorption, by 0.7 eV on average, and was usually too wide.", "The remaining notes are on the crystal's structure and ground state.", "In our tests on five chlorides and bromides, the gap in r²SCAN with a U was up to 1.5 eV too narrow. We have tested no fluoride, whose gap may be several eV too narrow.", "With spin–orbit coupling a gap in r²SCAN+U is usually too narrow, so it needn't be nearer the real one than the gap without.", "r²SCAN+U can choose the wrong magnetic order, or give one to a crystal that really has none."], "caution": "The crystal's structure or ground state is in some doubt; see the notes after the results.", "values": {"refractive_index_at_long_wavelengths": 1.53, "electronic_permittivity": 2.34, "refractive_index_at_589_nm": 1.54, "refractive_index_at_589_nm_by_polarisation": {"across c": 1.55, "along c": 1.54}, "birefringence_at_long_wavelengths": 0.002, "birefringence_at_589_nm": 0.003, "abbe_number": 48, "onset_of_direct_absorption_at_1_per_μm_eV": 5.63, "onset_above_band_gap_eV": 0.59, "onset_of_direct_absorption_at_10_per_μm_eV": 6.73, "direct_absorption_at_589_nm_per_μm": 0, "efficiency_of_an_ideal_solar_cell_0.5_μm_thick_by_direct_absorption_percent": 0.0}, "structure": {"cell": {"a": 5.439, "c": 5.907}, "sites": [["Tl", "1a", 0, 0, 0], ["Mn", "1d", "1/3", "2/3", 0.5], ["Ga", "1f", "2/3", "1/3", 0.5], ["F", "6l", 0.395, 0.0305, 0.682]], "relaxed_in": "r²SCAN+U (U = 1.7 eV on Mn)", "starting_structure": "a calculated one from the Alexandria database"}, "ground_state": {"method": "r²SCAN+U", "program": "dft", "energy_above_hull_meV_per_atom": 22, "magnetic_order": "ferromagnetic", "kind_of_order_is_decided_in_this_method": false}, "notes_on_the_results": {"notes": ["Every transition is moved up by 1.15 eV, which makes the least direct gap 5.17 eV, as in HSE06. The band gap in HSE06 is 5.04 eV, and without phonons nothing is absorbed between the two.", "The transition across r²SCAN+U's least direct gap, at A, is weak: its Kane energy 2|p|²/m is 0.01 eV, as a mean over polarisations (0.02 across c and 0.00 along c). That is summed over the 2 transitions within about 0.03 eV of the lowest. The first transition at that point whose mean Kane energy is 1 eV or more lies 1.24 eV higher.", "Direct absorption that is under 1 per μm, but can still matter in a thick piece, begins at the least direct gap of 5.17 eV.", "The polarisations' onsets lie close together: their spread, from where one reaches 1 per μm to where all do, is 0.05 eV.", "Up to 12 eV, the mean ε₂, smoothed by 0.1 eV, has peaks of 0.25 at 5.9 eV, 2.2 at 7.4 eV, 2.8 at 9.0 eV and 1.4 at 11.7 eV.", "The remaining notes are on the crystal's structure and ground state.", "The magnetic order is undecided, since the lowest states are too close to rank with confidence.", "The gap depends on the order: in r²SCAN+U and on the same k-points, another state, with opposed spins and no net moment, has a gap that is 0.18 eV wider."]}, "run_times": {"this_property": ["HSE06 single point with band energies (9 atoms, 4×4×4 k-mesh, bands at 1 k-point, spin-polarised): 23 s on 16 vCPUs (Intel Xeon).", "r²SCAN+U single point with independent-particle optics (9 atoms, 384 k-points, 81 bands, k·p interpolation between the k-points, spin-polarised): 2.7 min on 4 vCPUs (Intel Xeon).", "r²SCAN+U single point with independent-particle optics (9 atoms, 384 k-points, 1 k-point for the optics, 23 empty bands, spin-polarised): 2.1 min on 4 vCPUs (Intel Xeon).", "Together these used 25 vCPU-minutes."]}}